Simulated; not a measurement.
{"formula": "MnO2", "space_group": "R-3m", "property": "refractive index and optical absorption", "method": {"name": "r²SCAN+U+rVV10 by independent particles, moved to HSE06's gap, without excitons, local fields, phonons or spin–orbit coupling", "program": "dft", "known_error": "We have no test on magnets, and in our tests on 54 other crystals with direct gaps over 1.2 eV, it missed the refractive index measured below the gap by 3% on average."}, "notes": ["In a magnet one shift for all transitions is crude, and those within an ion's own shell, which colour many such crystals, are missing. Local fields would lower the index and the absorption most for light polarised perpendicular to its layers. In our tests on four layered semiconductors, that index less the one within the layers was 0.2 to 0.6 too high, so a large birefringence may be half the real one, and a small one many times too small or of the wrong sign.", "The onsets share the error of HSE06's gap. In our tests on 44 magnetic insulators of 3d metals, HSE06 missed the measured gap, mostly an edge of absorption, by 0.7 eV on average, and was usually too wide.", "Coordinates of k are in the reciprocal axes of the conventional cell.", "The remaining notes are on the crystal's structure and ground state.", "In our tests on oxides, the gap in r²SCAN with a U missed measured ones by 0.5 eV on average, and was about as often too wide as too narrow.", "r²SCAN+U+rVV10 can choose the wrong magnetic order, or give one to a crystal that really has none."], "caution": "The crystal's structure or ground state is in some doubt; see the notes after the results.", "values": {"refractive_index_at_long_wavelengths": 2.48, "electronic_permittivity": 6.13, "refractive_index_at_589_nm": 2.62, "refractive_index_at_589_nm_by_polarisation": {"across c": 2.8, "along c": 2.22}, "birefringence_at_long_wavelengths": 0.509, "birefringence_at_589_nm": 0.581, "abbe_number": 13, "onset_of_direct_absorption_at_1_per_μm_eV": 3.52, "onset_above_band_gap_eV": 0.2, "onset_of_direct_absorption_at_10_per_μm_eV": 3.85, "direct_absorption_at_589_nm_per_μm": 0, "efficiency_of_an_ideal_solar_cell_0.5_μm_thick_by_direct_absorption_percent": 1.1}, "measured": ["Measured on MnO2 (phase not stated): refractive index 2.25 (at 589 nm).", "Measured on MnO2 (pyrolusite, P42/mnm): refractive index 2.4 (at 589 nm).", "Measured on MnO2 (phase not stated): refractive index 2.4."], "structure": {"cell": {"a": 2.865, "c": 13.233}, "sites": [["Mn", "3a", 0, 0, 0], ["O", "6c", 0, 0, 0.2619]], "relaxed_in": "r²SCAN+U+rVV10 (U = 1.7 eV on Mn)", "starting_structure": "a calculated one from the Open Quantum Materials Database"}, "ground_state": {"method": "r²SCAN+U+rVV10", "program": "dft", "energy_above_hull_meV_per_atom": 71, "magnetic_order": "ferromagnetic", "kind_of_order_is_decided_in_this_method": false}, "notes_on_the_results": {"notes": ["Every transition is moved up by 1.18 eV, which makes the least direct gap 3.52 eV, as in HSE06. The band gap in HSE06 is 3.32 eV, and without phonons nothing is absorbed between the two.", "The transition across r²SCAN+U+rVV10's least direct gap, at a point near k = (0.26, 0, 0.83), is weak: its Kane energy 2|p|²/m is 0.53 eV, as a mean over polarisations (0.20 across c and 1.2 along c). The first transition at that point whose mean Kane energy is 1 eV or more lies 0.67 eV higher.", "The polarisations' onsets lie close together: their spread, from where one reaches 1 per μm to where all do, is 0.04 eV.", "Up to 11 eV, the mean ε₂, smoothed by 0.1 eV, has 5 peaks, of which the lowest in energy and the most prominent are 11 at 4.6 eV, 12 at 5.3 eV, 9.4 at 6.4 eV and 6.2 at 7.6 eV.", "The remaining notes are on the crystal's structure and ground state.", "The crystal's relaxation began in space group C2/m with 3 atoms in the primitive cell, and ended within 0.03 Å of the higher symmetry of space group R-3m.", "The crystal lies 71 meV per atom above another structure of this formula, a measured one (COD 1514234) in space group P4_2/mnm.", "The magnetic order is undecided, since the lowest states are too close to rank with confidence.", "The gap depends on the order: in r²SCAN+U+rVV10 and on the same k-points, another state, with opposed spins and no net moment, has a gap that is 0.24 eV wider."]}, "run_times": {"this_property": ["HSE06 single point with band energies, 2 runs (3 atoms, 196 k-points, spin-polarised): 8 s (bands at 1 k-point) and 9 s (bands at 4 k-points) on 16 vCPUs (Intel Xeon).", "r²SCAN+U+rVV10 single point with independent-particle optics (3 atoms, 1,350 k-points, 29 bands, k·p interpolation between the k-points, spin-polarised): 50 s on 4 vCPUs (Intel Xeon).", "r²SCAN+U+rVV10 single point with independent-particle optics (3 atoms, 1,350 k-points, 1 k-point for the optics, 10 empty bands, spin-polarised): 18 s on 4 vCPUs (Intel Xeon).", "Together these used 9.1 vCPU-minutes."]}}